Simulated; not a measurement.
{"material": "Pb(001) on SrO-ended SrTiO₃(001) (cubic perovskite structure)", "family": "metal films on oxides and halides", "design": {"metal": "Pb(001)", "substrate": "SrTiO3(001):SrO"}, "interface": "Pb(001) on SrO-ended SrTiO₃(001) (cubic perovskite structure)", "metal_structure": "fcc", "model": "A clean film on a clean face, at 0 K. It is strained to a common cell with at least six of its atoms to a layer, and never to a smaller one or a multiple of that, even where the two lattices match, so it usually meets the face at many different sites. The work of adhesion is the work to part them, or twice the metal's surface energy if that is less. The contact angle follows from it by the Young–Dupré equation.", "method": "r²SCAN+rVV10 with PAW at 450 eV, in the DFT code. The learned potential PET-MAD searched for the face's reconstruction and the film's placing, and DFT relaxed the lowest that it found, with the ceramic's lower half held and the film's outer layers rigid. There is no dipole correction. Each material's crystal and surface energy, and an insulator's band edges, were calculated once beforehand, and aren't among this design's timed runs.", "check_against_measurements": {"summary": "The work of adhesion was compared with published wetting, mostly read at second hand (Harding 1970, Ogino 1973, Li 1992, Gladkikh 2015, and others). Nearly all is of liquid drops, whose works were divided by 0.78, the median ratio of the liquids' measured tensions to the calculated surface energies. On 46 pairs, changes were 0.73 J/m² off, against 0.84 for predicting none, but changes of substrate alone were no better than predicting none, and Fe, Co and Ni on silica came out about 1 J/m² too low. So the least change is supported only for a change of metal. A single contact angle, fitted to all pairs, does better, at 0.60. Pairs that reacted in the laboratory were left out, though some are allowed here, such as Ti on MgO. The angle was not scored, and the height and the barrier are unchecked. Three pairs that were found later, on Y₂O₃ and BaTiO₃, were missed by 0.4 to 0.6 J/m², and leave those figures nearly as they are. Only 16 of the listed crystals were compared, so the rest are unchecked, as are films of Sb, Bi and compounds.", "properties": {"work of adhesion": {"bar": "missed, with an error in a change of 0.73 J/m² where at most 0.45 was allowed, and 73% of signs right where 80% were needed", "least_change_taken_as_resolved": "0.8 J/m²"}}, "failed": {"a work of adhesion's change between two substrates": "an error in a change of 0.68 J/m², against a bar of 0.45 and 0.60 for predicting no change"}}, "known_limit": "The work to part is the strained film's, while the metal's surface energy is the unstrained one. The contact angle, the cap on the work of adhesion and any interface energy therefore mix the two, and may be biased where the strain changes the film's area by over 5%, as it does in this cell. The size of that bias wasn't calculated.", "warnings": ["There is no Hubbard U, and no spin unless the metal is a magnet, so electrons that pass to the oxide's cations are poorly described."], "work_of_adhesion_J_per_m2": 0.44, "work_to_part_J_per_m2": 0.44, "work_to_part_before_sides_relax_J_per_m2": 0.59, "work_to_part_by_PET_MAD_J_per_m2": 0.22, "given_back_as_sides_relax_J_per_m2": {"film": 0.07, "ceramic": 0.09}, "contact_angle_degrees": 94, "metal_surface_energy_J_per_m2": 0.47, "ceramic_surface_energy_mean_of_both_faces_J_per_m2": 1.43, "first_layer_above_highest_ceramic_atom_angstrom": 2.85, "first_layer_to_nearest_ceramic_atom": {"Pb–Sr": {"least_angstrom": 3.53, "mean_angstrom": 3.71, "film_atoms": 9, "film_atoms_near_the_least": 8, "near_means_within_angstrom": 0.35}, "Pb–O": {"least_angstrom": 2.24, "mean_angstrom": 3.48, "film_atoms": 9, "film_atoms_near_the_least": 1, "near_means_within_angstrom": 0.35}, "Pb–Ti": {"least_angstrom": 4.54, "mean_angstrom": 5.28, "film_atoms": 9, "film_atoms_near_the_least": 1, "near_means_within_angstrom": 0.35}}, "in_the_top_angstrom_of_a_cell_of_the_bare_face": "1 O and 1 Sr", "area_angstrom2": 121.5, "film_principal_strains": [0.0489, 0.0489], "angle_as_laid_between_film_shortest_in_plane_bond_and_face_shortest_repeat_degrees": 45.0, "k_mesh": [3, 3, 1], "electron_barrier_with_HSE06_edges_eV": 1.5, "ceramic_HSE06_gap_on_its_mesh_eV": 3.36, "barrier_range_over_the_middle_atoms_eV": 0.78, "barrier_definition": "The bulk's HSE06 conduction edge, lined up on the electrostatic potential at the slab's middle atoms, less the slab's r²SCAN+rVV10 Fermi level. The range is the span of those atoms' line-ups. That span is between single sites of a thin, relaxed slab, and isn't the mean's error. In 173 test designs the innermost atoms alone moved the mean by at most about 0.25 eV.", "bulk_HSE06_and_r2SCAN_edges_seconds_on_16_CPUs": 19, "structure_relaxed_by_PET_MAD": {"cell_angstrom": [[7.794, 7.794, 0.0], [-7.794, 7.794, 0.0], [0.0, 0.0, 31.265]], "elements": ["Sr", "Sr", "Sr", "Sr", "Sr", "Sr", "Sr", "Sr", "O", "O", "O", "O", "O", "O", "O", "O", "Ti", "Ti", "Ti", "Ti", "Ti", "Ti", "Ti", "Ti", "O", "O", "O", "O", "O", "O", "O", "O", "O", "O", "O", "O", "O", "O", "O", "O", "Sr", "Sr", "Sr", "Sr", "Sr", "Sr", "Sr", "Sr", "O", "O", "O", "O", "O", "O", "O", "O", "Ti", "Ti", "Ti", "Ti", "Ti", "Ti", "Ti", "Ti", "O", "O", "O", "O", "O", "O", "O", "O", "O", "O", "O", "O", "O", "O", "O", "O", "Sr", "Sr", "Sr", "Sr", "Sr", "Sr", "Sr", "Sr", "O", "O", "O", "O", "O", "O", "O", "O", "Ti", "Ti", "Ti", "Ti", "Ti", "Ti", "Ti", "Ti", "O", "O", "O", "O", "O", "O", "O", "O", "O", "O", "O", "O", "O", "O", "O", "O", "Pb", "Pb", "Pb", "Pb", "Pb", "Pb", "Pb", "Pb", "Pb", "Pb", "Pb", "Pb", "Pb", "Pb", "Pb", "Pb", "Pb", "Pb", "Pb", "Pb", "Pb", "Pb", "Pb", "Pb", "Pb", "Pb", "Pb", "Pb", "Pb", "Pb", "Pb", "Pb", "Pb", "Pb", "Pb", "Pb"], "positions_angstrom": [[-3.912, 3.902, 15.106], [-3.912, 7.792, 15.106], [-7.8, 7.795, 15.128], [-0.015, 3.891, 15.098], [-0.013, 7.803, 15.097], [-0.006, 11.693, 15.127], [-3.887, 11.669, 15.095], [3.906, 7.819, 15.095], [5.852, 9.739, 15.231], [-1.984, 5.846, 15.25], [1.957, 13.639, 15.224], [1.952, 1.914, 15.238], [1.967, 5.848, 15.443], [1.952, 9.776, 15.237], [-1.942, 9.747, 15.231], [5.884, 5.845, 15.234], [-1.954, 1.95, 13.368], [-1.968, 5.848, 13.374], [-5.858, 5.848, 13.362], [-5.854, 9.734, 13.372], [1.945, 5.848, 13.304], [1.94, 9.756, 13.37], [-1.954, 9.745, 13.367], [-1.946, 13.642, 13.376], [3.898, 9.741, 13.297], [-3.894, 5.845, 13.285], [0.003, 13.639, 13.288], [0.003, 1.952, 13.297], [0.02, 5.845, 13.376], [0.003, 9.738, 13.296], [-3.896, 9.742, 13.297], [3.885, 5.845, 13.358], [-1.944, 3.9, 13.302], [-1.944, 7.791, 13.302], [-5.846, 7.794, 13.288], [1.951, 3.913, 13.366], [1.952, 7.777, 13.364], [1.948, 11.691, 13.287], [-1.948, 11.691, 13.295], [5.846, 7.794, 13.296], [-3.902, 3.899, 11.304], [-3.902, 7.793, 11.304], [-0.002, -0.003, 11.305], [-0.023, 3.877, 11.303], [-0.023, 7.815, 11.303], [-0.002, 11.695, 11.305], [3.916, 3.876, 11.304], [3.916, 7.816, 11.304], [-1.948, 1.95, 11.321], [-1.92, 5.845, 11.331], [-5.844, 5.845, 11.317], [1.95, 1.972, 11.327], [1.946, 5.845, 11.382], [1.95, 9.718, 11.327], [-1.948, 9.739, 11.321], [5.826, 5.845, 11.325], [-1.949, 1.949, 9.406], [-1.949, 5.846, 9.406], [-5.846, 5.846, 9.406], [1.948, 1.949, 9.406], [1.948, 5.846, 9.406], [1.948, 9.743, 9.406], [-1.949, 9.743, 9.406], [5.846, 5.846, 9.406], [3.897, 9.743, 9.406], [-3.897, 5.846, 9.406], [-0.0, 13.64, 9.406], [0.0, 1.949, 9.406], [-0.0, 5.846, 9.406], [0.0, 9.743, 9.406], [-3.897, 9.743, 9.406], [3.897, 5.846, 9.406], [-1.949, 3.897, 9.406], [-1.949, 7.794, 9.406], [-5.846, 7.794, 9.406], [1.948, 3.897, 9.406], [1.948, 7.794, 9.406], [1.948, 11.691, 9.406], [-1.949, 11.691, 9.406], [5.846, 7.794, 9.406], [-3.884, 3.912, 7.338], [-3.884, 7.809, 7.338], [0.014, 0.015, 7.338], [0.014, 3.912, 7.338], [0.014, 7.809, 7.338], [0.014, 11.706, 7.338], [3.911, 3.912, 7.338], [3.911, 7.809, 7.338], [5.834, 9.734, 7.431], [-1.96, 5.836, 7.431], [1.937, 13.63, 7.431], [1.937, 1.939, 7.431], [1.937, 5.836, 7.431], [1.937, 9.734, 7.431], [-1.96, 9.734, 7.431], [5.834, 5.836, 7.431], [-1.901, 1.997, 5.595], [-1.901, 5.894, 5.595], [-5.798, 5.894, 5.595], [1.996, 1.997, 5.595], [1.996, 5.894, 5.595], [1.996, 9.791, 5.595], [-1.901, 9.791, 5.595], [5.893, 5.894, 5.595], [3.851, 9.705, 5.501], [-3.943, 5.808, 5.501], [-0.046, 13.602, 5.501], [-0.046, 1.911, 5.501], [-0.046, 5.808, 5.501], [-0.046, 9.705, 5.501], [-3.943, 9.705, 5.501], [3.851, 5.808, 5.501], [-1.991, 3.857, 5.5], [-1.991, 7.754, 5.5], [-5.888, 7.754, 5.5], [1.906, 3.857, 5.5], [1.906, 7.754, 5.5], [1.906, 11.651, 5.5], [-1.991, 11.651, 5.5], [5.803, 7.754, 5.5], [2.478, 16.277, 18.593], [5.133, 13.633, 18.49], [-0.084, 18.883, 18.643], [-0.122, 13.621, 18.619], [2.476, 10.97, 18.59], [-2.814, 16.189, 18.608], [4.983, 18.86, 18.605], [7.703, 16.16, 18.642], [2.159, 21.43, 17.826], [2.445, 18.855, 20.736], [5.061, 16.225, 20.731], [7.635, 13.625, 20.751], [-0.135, 16.202, 20.711], [2.51, 13.626, 20.745], [5.065, 11.038, 20.724], [-2.784, 13.624, 20.707], [-0.133, 11.045, 20.714], [2.441, 8.398, 20.737], [2.459, 16.232, 23.288], [5.057, 13.634, 23.288], [-0.139, 18.83, 23.288], [-0.139, 13.634, 23.288], [2.459, 11.036, 23.288], [-2.737, 16.232, 23.288], [5.057, 18.83, 23.288], [7.656, 16.232, 23.288], [2.459, 21.428, 23.288], [2.459, 18.83, 25.765], [5.057, 16.232, 25.765], [7.656, 13.634, 25.765], [-0.139, 16.232, 25.765], [2.459, 13.634, 25.765], [5.057, 11.036, 25.765], [-2.737, 13.634, 25.765], [-0.139, 11.036, 25.765], [2.459, 8.438, 25.765]]}, "structure_relaxed_by_DFT": {"cell_angstrom": [[7.794, 7.794, 0.0], [-7.794, 7.794, 0.0], [0.0, 0.0, 31.265]], "elements": ["Sr", "Sr", "Sr", "Sr", "Sr", "Sr", "Sr", "Sr", "O", "O", "O", "O", "O", "O", "O", "O", "Ti", "Ti", "Ti", "Ti", "Ti", "Ti", "Ti", "Ti", "O", "O", "O", "O", "O", "O", "O", "O", "O", "O", "O", "O", "O", "O", "O", "O", "Sr", "Sr", "Sr", "Sr", "Sr", "Sr", "Sr", "Sr", "O", "O", "O", "O", "O", "O", "O", "O", "Ti", "Ti", "Ti", "Ti", "Ti", "Ti", "Ti", "Ti", "O", "O", "O", "O", "O", "O", "O", "O", "O", "O", "O", "O", "O", "O", "O", "O", "Sr", "Sr", "Sr", "Sr", "Sr", "Sr", "Sr", "Sr", "O", "O", "O", "O", "O", "O", "O", "O", "Ti", "Ti", "Ti", "Ti", "Ti", "Ti", "Ti", "Ti", "O", "O", "O", "O", "O", "O", "O", "O", "O", "O", "O", "O", "O", "O", "O", "O", "Pb", "Pb", "Pb", "Pb", "Pb", "Pb", "Pb", "Pb", "Pb", "Pb", "Pb", "Pb", "Pb", "Pb", "Pb", "Pb", "Pb", "Pb", "Pb", "Pb", "Pb", "Pb", "Pb", "Pb", "Pb", "Pb", "Pb", "Pb", "Pb", "Pb", "Pb", "Pb", "Pb", "Pb", "Pb", "Pb"], "positions_angstrom": [[-3.896, 3.896, 15.073], [-3.895, 7.794, 15.074], [-7.792, 7.798, 15.103], [-0.01, 3.886, 15.065], [-0.01, 7.805, 15.064], [0.003, 11.687, 15.103], [-3.881, 11.671, 15.063], [3.912, 7.814, 15.063], [5.849, 9.741, 15.222], [-1.996, 5.845, 15.256], [1.951, 13.639, 15.214], [1.948, 1.913, 15.231], [1.975, 5.845, 15.533], [1.948, 9.778, 15.231], [-1.945, 9.744, 15.223], [5.877, 5.845, 15.228], [-1.945, 1.946, 13.352], [-1.962, 5.845, 13.352], [-5.85, 5.846, 13.347], [-5.846, 9.729, 13.356], [1.953, 5.845, 13.237], [1.948, 9.756, 13.356], [-1.945, 9.745, 13.352], [-1.934, 13.64, 13.361], [3.897, 9.74, 13.281], [-3.892, 5.845, 13.272], [-0.0, 13.639, 13.274], [0.003, 1.952, 13.28], [0.025, 5.845, 13.385], [0.003, 9.738, 13.28], [-3.897, 9.745, 13.281], [3.873, 5.845, 13.36], [-1.943, 3.901, 13.288], [-1.943, 7.789, 13.288], [-5.845, 7.795, 13.271], [1.95, 3.922, 13.367], [1.95, 7.768, 13.367], [1.949, 11.689, 13.271], [-1.95, 11.692, 13.281], [5.844, 7.793, 13.281], [-3.902, 3.898, 11.291], [-3.903, 7.793, 11.291], [0.002, -0.005, 11.292], [-0.031, 3.861, 11.287], [-0.031, 7.829, 11.287], [0.002, 11.696, 11.292], [3.932, 3.864, 11.287], [3.932, 7.827, 11.287], [-1.948, 1.951, 11.318], [-1.912, 5.845, 11.335], [-5.845, 5.845, 11.314], [1.949, 1.981, 11.326], [1.942, 5.845, 11.378], [1.949, 9.709, 11.326], [-1.949, 9.739, 11.318], [5.815, 5.845, 11.325], [-1.949, 1.949, 9.406], [-1.949, 5.846, 9.406], [-5.846, 5.846, 9.406], [1.948, 1.949, 9.406], [1.948, 5.846, 9.406], [1.948, 9.743, 9.406], [-1.949, 9.743, 9.406], [5.846, 5.846, 9.406], [3.897, 9.743, 9.406], [-3.897, 5.846, 9.406], [0.0, 13.64, 9.406], [0.0, 1.949, 9.406], [0.0, 5.846, 9.406], [0.0, 9.743, 9.406], [-3.897, 9.743, 9.406], [3.897, 5.846, 9.406], [-1.949, 3.897, 9.406], [-1.949, 7.794, 9.406], [-5.846, 7.794, 9.406], [1.948, 3.897, 9.406], [1.948, 7.794, 9.406], [1.948, 11.691, 9.406], [-1.949, 11.691, 9.406], [5.846, 7.794, 9.406], [-3.884, 3.912, 7.338], [-3.884, 7.809, 7.338], [0.014, 0.015, 7.338], [0.014, 3.912, 7.338], [0.014, 7.809, 7.338], [0.014, 11.706, 7.338], [3.911, 3.912, 7.338], [3.911, 7.809, 7.338], [5.834, 9.734, 7.431], [-1.96, 5.836, 7.431], [1.937, 13.63, 7.431], [1.937, 1.939, 7.431], [1.937, 5.836, 7.431], [1.937, 9.734, 7.431], [-1.96, 9.734, 7.431], [5.834, 5.836, 7.431], [-1.901, 1.997, 5.595], [-1.901, 5.894, 5.595], [-5.798, 5.894, 5.595], [1.996, 1.997, 5.595], [1.996, 5.894, 5.595], [1.996, 9.791, 5.595], [-1.901, 9.791, 5.595], [5.893, 5.894, 5.595], [3.851, 9.705, 5.501], [-3.943, 5.808, 5.501], [-0.046, 13.602, 5.501], [-0.046, 1.911, 5.501], [-0.046, 5.808, 5.501], [-0.046, 9.705, 5.501], [-3.943, 9.705, 5.501], [3.851, 5.808, 5.501], [-1.991, 3.857, 5.5], [-1.991, 7.754, 5.5], [-5.888, 7.754, 5.5], [1.906, 3.857, 5.5], [1.906, 7.754, 5.5], [1.906, 11.651, 5.5], [-1.991, 11.651, 5.5], [5.803, 7.754, 5.5], [2.454, 16.213, 18.434], [5.102, 13.631, 18.281], [-0.126, 18.892, 18.548], [-0.143, 13.632, 18.456], [2.453, 11.046, 18.432], [-2.814, 16.192, 18.49], [4.982, 18.861, 18.489], [7.666, 16.166, 18.549], [2.13, 21.43, 17.769], [2.443, 18.778, 20.576], [5.025, 16.215, 20.56], [7.562, 13.631, 20.619], [-0.164, 16.209, 20.56], [2.475, 13.629, 20.582], [5.026, 11.045, 20.559], [-2.739, 13.631, 20.562], [-0.166, 11.055, 20.56], [2.441, 8.485, 20.578], [2.434, 16.228, 23.052], [5.032, 13.63, 23.052], [-0.164, 18.826, 23.052], [-0.164, 13.63, 23.052], [2.434, 11.032, 23.052], [-2.762, 16.228, 23.052], [5.032, 18.826, 23.052], [7.63, 16.228, 23.052], [2.434, 21.424, 23.052], [2.434, 18.826, 25.529], [5.032, 16.228, 25.529], [7.63, 13.63, 25.529], [-0.164, 16.228, 25.529], [2.434, 13.63, 25.529], [5.032, 11.032, 25.529], [-2.762, 13.63, 25.529], [-0.164, 11.032, 25.529], [2.434, 8.434, 25.529]]}, "notes_on_the_results": {"warnings": ["The ceramic's top, from which the height is taken, is at its highest O, and 0.30 Å above the bare face's. Of the atoms in its outer 1 Å, 1 of 8 O has risen by 0.30 Å. The rest have kept their heights within 0.1 Å."]}, "run_times": ["search of a film's placings with PET-MAD (156 atoms): 134 s on 16 vCPUs (AMD EPYC).", "r²SCAN+rVV10 relaxation of a slab, 5 runs (36 to 156 atoms): 33 to 1,106 s each on 16 vCPUs (AMD EPYC, Intel Xeon).", "r²SCAN+rVV10 levels of a slab (156 atoms): 177 s on 16 vCPUs (AMD EPYC)."]}